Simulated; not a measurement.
{"formula": "Na2MnCl4", "space_group": "Pbam", "property": "magnetocrystalline anisotropy and orbital moments", "method": {"name": "r²SCAN with spin–orbit coupling, in the projected form, by second variation, without the spins' canting", "program": "dft", "known_error": "On insulators with first-row d³ or high-spin d⁵ ions in our tests, it missed the measured anisotropy by up to 0.35 meV per magnetic atom. On eight of those in the DFT code, second variation missed by up to 0.13 meV, which was half of that crystal's measured value, and gave the wrong sign for one with a tiny anisotropy. r²SCAN has no unique form for spins that can tilt. On 60 random magnets with small cells, in the DFT code but with older PAW data and coarser k-meshes, the spin–orbit part in its multicollinear form, which we trust less, differed from the projected form's by a median of 21%, and had the other sign for 6."}, "notes": ["These values belong to the calculated collinear order, which may well not be the real one, and another order would have others.", "The anisotropy is for 0 K, and includes the dipolar energy. We haven't tested the orbital moments against measurements.", "An element's sites are numbered as they come in the structure.", "The remaining notes are on the crystal's structure and ground state.", "A real form can lie above another if it is made at high pressure or temperature. DFT can also misrank two forms, as r²SCAN puts rutile above anatase, and hcp Co above bcc.", "In our tests on five chlorides and bromides, the gap in r²SCAN with a U was up to 1.5 eV too narrow.", "r²SCAN+U can choose the wrong magnetic order, or give one to a crystal that really has none."], "caution": "Some of these results are doubtful; see the notes after them.", "values": {"anisotropy_constant_MJ_per_m3": 0.05, "anisotropy_energy_meV_per_magnetic_atom": 0.049, "easy_axis": "c", "hard_axis": "b", "direction_is_clear_of_the_known_error": false, "orbital_moments_μB": {"spins along c": {"Mn": 0.004}, "spins along a": {"Mn": 0.005}}}, "structure": {"cell": {"a": 6.918, "b": 11.899, "c": 3.845}, "sites": [["Na", "4g", 0.086, 0.319, 0], ["Mn", "2b", 0, 0, 0.5], ["Cl", "4g", 0.2405, 0.044, 0], ["Cl", "4h", 0.1223, 0.8018, 0.5]], "relaxed_in": "r²SCAN+U (U = 1.7 eV on Mn)", "starting_structure": "a measured one from the Crystallography Open Database"}, "ground_state": {"method": "r²SCAN+U", "program": "dft", "energy_above_hull_meV_per_atom": 8, "magnetic_order": "antiferromagnetic", "kind_of_order_is_decided_in_this_method": false}, "notes_on_the_results": {"notes": ["In the calculated order, spins are parallel out to 3.84 Å, and opposed in all of the Mn–Mn pairs at 6.88 Å and in none at 6.92 Å. The real crystal's pattern can be another.", "Spin–orbit coupling is added to the collinear state by second variation. In r²SCAN the spin moments within atomic spheres are Mn ±4.45, Cl1 ±0.06 μB. This calculation leaves out the U, so its moments and gap differ from the ground state's. Without spin–orbit coupling, and on a rough k-mesh, the gap is about 3.4 eV.", "The easiest direction comes out as c. Spins along a cost 0.049 meV per magnetic atom more, and along b, the hardest, 0.118. The barrier between the first two is K = 0.050 MJ/m³. K is less than semilocal functionals usually miss by in an insulator, so which direction is easier isn't settled.", "In meV per magnetic atom, the energy along a less that along c is made of −0.008 from spin–orbit coupling in second variation and +0.058 from the dipolar fields between the atoms (without a sample's shape). Half the change in each element's spin–orbit energy is Na +0.000, Mn −0.004, Cl −0.004. That splits what two elements cause together equally between them, and would add up to the first part if second order were exact.", "Orbital moments are means over a site's atoms, projected on orthogonalised (Löwdin) atomic orbitals, in second variation, and positive where parallel to the atom's spin.", "The dipolar part is summed over the spin density of the run without spin–orbit coupling. It leaves out each atom's field on itself, taking an atom to be all the points that lie nearest to it. With touching spheres as the atoms, it would be +0.056 meV per magnetic atom, in place of +0.058.", "In its projected form, r²SCAN sees the spin density only along the direction that is being tested, so a tilt of the spins away from that direction has no exchange field. Symmetry lets the spins cant when they lie along some of these directions. The projected form leaves out the energy of that canting, which can exceed the whole anisotropy, and reverse its sign. Second variation in the multicollinear form, which includes canting but can also give an ion a false anisotropy, above all one of spin ½, would make the whole energy along a less that along c +0.051 meV per magnetic atom, in place of +0.049.", "The finest k-mesh has 240 points, with a smearing of 0.05 eV. The directions are compared by their free energies at that smearing. The PAW data and the cutoff, of 528 eV, are the defaults of the DFT code.", "The remaining notes are on the crystal's structure and ground state.", "The crystal lies 8 meV per atom above another structure of this formula, one from Alexandria in space group Cmmm.", "The magnetic order is undecided, since the lowest states are too close to rank with confidence.", "The gap depends on the order: in r²SCAN+U and on the same k-points, another state, with a net moment of 5.0 μB per formula unit, has a gap that is 0.11 eV narrower."]}, "run_times": {"this_property": ["r²SCAN single point (14 atoms, 30 k-points, spin-polarised): 37 s on 4 vCPUs (Intel Xeon).", "NumPy and SciPy, dipolar sum over the spin density: 29 s on 4 vCPUs (Intel Xeon).", "r²SCAN single point with force-theorem magnetic anisotropy, continued from the converged state, 3 runs (14 atoms, 30 k-points, spin-polarised): from 2.8 min to 8.9 min (240-point k-mesh for the non-self-consistent bands) on 4 vCPUs (Intel Xeon), summing to 18 min.", "Together these used 77 vCPU-minutes."]}}